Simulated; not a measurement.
{"formula": "Ca12Zn6Sn", "space_group": "Im-3", "property": "Bader charges", "method": {"name": "r²SCAN, with Bader's analysis of an all-electron density by linearised augmented plane waves (LAPW), on the structure that was relaxed by PAW", "program": "The DFT code, after a first analysis in the DFT code", "known_error": "LAPW is used since a first analysis by PAW showed a very flat density between the atoms. There a small change of the density can create, remove or multiply the electrons outside the atoms, and the DFT code warns that even a small error or strain can change an atom's charge by over 1 e. We give no figure for LAPW's own error, and these values are for one functional, one volume and one k-mesh, and for its default basis. A larger basis can still change or remove a faint maximum."}, "notes": ["A Bader charge is not an oxidation state: in a salt it's usually smaller, and in an alloy it also counts how the atoms share the space.", "Our own script averages the atoms' charges, and gives any maximum of the density on a bond between two like atoms of a non-metal or metalloid to those atoms.", "Electrons between the atoms, as in an electride, count as an atom's unless the density has a maximum there.", "The values leave out spin–orbit coupling."], "values": {"mean_charges_e": {"Ca": 1.22, "Zn": -1.88, "Sn": -2.93}, "mean_basin_volumes_Å3": {"Ca": 18.7, "Zn": 44.1, "Sn": 69.7}, "electrons_outside_the_atoms_per_formula_unit": 0.48}, "structure": {"cell": {"a": 10.432}, "sites": [["Ca", "24g", 0, 0.1859, 0.2913], ["Zn", "12e", 0.1197, 0, 0.5], ["Sn", "2a", 0, 0, 0]], "relaxed_in": "r²SCAN", "starting_structure": "a calculated one from the Alexandria database"}, "ground_state": {"method": "r²SCAN", "program": "dft", "energy_above_hull_meV_per_atom": 22, "magnetic_order": "none"}, "notes_on_the_results": {"notes": ["The density has maxima away from the nuclei, whose 0.48 electrons per formula unit belong to no atom.", "Those maxima are faint: on the way to a nearby nucleus the density falls by at most 0.086%. The charges of a formula unit's atoms add up to the electrons outside the atoms, and so depend on them too.", "No other run in this record confirms LAPW's figures."]}, "run_times": {"this_property": ["r²SCAN single point with Bader charges (19 atoms, 6×6×6 k-mesh): 16 s on 16 vCPUs (AMD EPYC).", "r²SCAN all-electron LAPW single point with Bader charges (19 atoms, 6×6×6 k-mesh): 3.0 min on 4 vCPUs (Intel Xeon).", "Together these used 16 vCPU-minutes."]}}